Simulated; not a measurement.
{"formula": "RbLiNbF6", "space_group": "P-31c", "property": "electric field gradients and quadrupole couplings", "method": {"name": "r²SCAN", "program": "dft", "known_error": "In our tests on 74 crystals, none a known magnet or with a U, 83 quadrupole couplings lay typically 10% from the measured ones, but small ones can be far off, and in four salts with nearly degenerate d orbitals Fe's Mössbauer splittings were mostly 1.6 to 3 times too large."}, "notes": ["The gradients are for atoms at rest. Vzz is the tensor's principal value of largest size. A coupling is the size of eQVzz/h, for the isotope's tabulated quadrupole moment Q (Stone, IAEA, INDC(NDS)-0833, 2021).", "The gradients are those of the magnetic state, whose order, uneven filling of the orbitals or slight distortion can give a site a gradient or an asymmetry that the structure's symmetry forbids. Where it makes a site's atoms differ, the largest is given. An NQR line leaves out the hyperfine field of that order, which would split it.", "The remaining notes are on the crystal's structure and ground state.", "r²SCAN can choose the wrong magnetic order, or give one to a crystal that really has none."], "caution": "The crystal's structure or ground state is in some doubt; see the notes after the results.", "structure": {"cell": {"a": 5.407, "c": 12.017}, "sites": [["Rb", "2b", 0, 0, 0], ["Li", "2c", "1/3", "2/3", 0.25], ["Nb", "2d", "2/3", "1/3", 0.25], ["F", "12i", 0.0047, 0.3792, 0.6613]], "relaxed_in": "r²SCAN", "starting_structure": "a calculated one from the Alexandria database"}, "values": {"sites": {"Rb": {"Vzz_1e21_V_per_m2": -4.2, "asymmetry": 0.0, "isotope": "87Rb", "quadrupole_coupling_size_MHz": 13.6, "highest_NQR_line_MHz": 6.79}, "Li": {"Vzz_1e21_V_per_m2": -0.014, "asymmetry": 0.0, "isotope": "7Li", "quadrupole_coupling_size_MHz": 0.013, "highest_NQR_line_MHz": 0.007}, "Nb": {"Vzz_1e21_V_per_m2": -14.3, "asymmetry": 0.0, "Vzz_axis": "along c", "isotope": "93Nb", "quadrupole_coupling_size_MHz": 111, "highest_NQR_line_MHz": 18.5}, "F": {"Vzz_1e21_V_per_m2": 4.52, "asymmetry": 0.66}}}, "ground_state": {"method": "r²SCAN", "program": "dft", "energy_above_hull_meV_per_atom": 43, "magnetic_order": "ferromagnetic", "kind_of_order_is_decided_in_this_method": false}, "notes_on_the_results": {"notes": ["By Löwdin's projections, Nb's d orbitals hold 2.91 electrons, and dxy + dx²−y² − (dxz + dyz)/2 − dz² is −0.66, with z along the axis of Vzz. These counts move charge from anions to cations, so they compare only between sites with like neighbours, and to about 0.03 electron. A positive imbalance makes Vzz more positive, but uneven p orbitals, which aren't counted, often outweigh it.", "The remaining notes are on the crystal's structure and ground state.", "The magnetic order is undecided, since the lowest states are too close to rank with confidence.", "Without a U, the gap in r²SCAN of a compound with moments on an open d shell can be several times too narrow."]}, "run_times": {"this_property": ["r²SCAN single point with electric field gradients (18 atoms, 147 k-points, spin-polarised): 17 s on 16 vCPUs (Intel Xeon).", "r²SCAN single point (18 atoms, 147 k-points, spin-polarised): 23 s on 16 vCPUs (Intel Xeon).", "Together these used 11 vCPU-minutes."]}}